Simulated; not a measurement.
{"formula": "CrRu2", "space_group": "C2/m", "property": "relaxed structure and formation energy", "method": {"name": "r²SCAN", "program": "dft", "known_error": "On magnetic metals in our tests, it missed measured formation enthalpies by 0.08 eV per atom and volumes by 2% on average. Its competing phases and elements may have used any of our builds. Put on one zero, their energies agreed within 0.13 meV per atom in nine of ten, but about one magnetic run in fifty ended in another state."}, "notes": ["A learned potential took the relaxation's first steps, and DFT finished it. No distortion of lower symmetry was looked for, except any that an order of spins or orbitals brings, so the crystal may be unstable against one.", "The hull is built from a list of measured and predicted phases of these elements, in the same method. Most of those were relaxed by a learned potential and then loosely by DFT, which in a few left the potential's cell as it was.", "In our tests the cohesive energies of 22 transition metals missed by 0.4 eV per atom on average, and a compound carries its elements' errors in proportion.", "The states at the Fermi level are averaged over about 0.1 eV.", "A label such as Ru1 counts that element's sites, in the structure's order.", "The formation energy is relative to antiferromagnetic bcc Cr and hcp Ru.", "Our list of phases has no other structure of this formula, so none was compared.", "r²SCAN puts the magnetic metals Cr, Fe and Co too low in energy beside many of their compounds, so one that has been made can seem unstable, most of all where that element is among its competing phases. In our tests, the formation energies of CoSb, Co₂P, Zr₂Co, HfCo₂, FeGe, FeSi and Cr₃Si lay about 0.1 to 0.2 eV per atom above measured ones, but those of Pt's alloys with Cr or Fe (CrPt₃, FePt, FePt₃ and Fe₃Pt) lay about as far below.", "r²SCAN can give a metal moments that are too large, or that the real one lacks, and can choose the wrong order."], "caution": "Some of these results are doubtful; see the notes after them.", "values": {"formation_energy_eV_per_atom": 0.077, "energy_above_hull_meV_per_atom": 77, "cohesive_energy_eV_per_atom": 5.28, "band_gap_eV": 0.0, "states_at_fermi_level_per_eV_per_atom": 0.76, "unenhanced_sommerfeld_coefficient_mJ_per_K2_per_mol_of_atoms": 1.8, "density_g_per_cm3": 10.53, "volume_Å3_per_atom": 13.36, "magnetic_order": "antiferromagnetic", "kind_of_order_is_decided_in_this_method": true, "net_moment_μB_per_formula_unit": 0.0, "dimensions_of_bonding": 3, "is_polar": false, "nearest_neighbours_Å": {"Cr–Ru": 2.58, "Ru–Ru": 2.62}, "neighbours": {"Cr": "9 Ru at 2.58 to 2.71 Å and 3 Cr (1 at 2.65 and 2 at 2.69 Å) [anticuboctahedron]", "Ru1": "5 Cr (1 at 2.58, 2 at 2.67 and 2 at 2.70 Å) and 7 Ru at 2.62 to 2.69 Å [anticuboctahedron]", "Ru2": "8 Ru at 2.62 to 2.69 Å and 4 Cr (2 at 2.64 and 2 at 2.71 Å) [anticuboctahedron]"}, "lowest_mixture_of_other_formulas": [{"formula": "Ru", "share_of_atoms": 0.667}, {"formula": "Cr", "share_of_atoms": 0.333}], "energy_above_that_mixture_meV_per_atom": 77}, "structure": {"cell": {"a": 9.691, "b": 2.69, "c": 6.338, "beta": 103.94}, "sites": [["Cr", "4i", 0.0299, 0, 0.3065], ["Ru", "4i", 0.3023, 0, 0.36], ["Ru", "4i", 0.3605, 0, 0.972]], "relaxed_in": "r²SCAN", "before_relaxation": {"source": "a calculated one from the Alexandria database", "space_group": "C2/m", "cell": {"a": 9.67, "b": 2.698, "c": 6.298, "beta": 104.58}, "sites": [["Cr", "4i", 0.0341, 0, 0.2997], ["Ru", "4i", 0.3136, 0, 0.3702], ["Ru", "4i", 0.362, 0, 0.9716]]}}, "notes_on_the_results": {"notes": ["In its magnetic order, a distortion shifts atoms by up to 0.03 Å, which is averaged out in the structure that is given."]}, "run_times": {"relaxation_and_ground_state": ["The learned potential PET-OMat, first guess at the structure, which DFT may not use (6 atoms): 14 s on 4 vCPUs (AMD EPYC).", "r²SCAN single point, 2 runs (6 atoms, spin-polarised): 17 s (120 k-points) and 68 s (576 k-points, light settings) on 4 vCPUs.", "r²SCAN relaxation, 3 runs (spin-polarised): from 15 s (6 atoms, 480 k-points, 7 steps) to 49 s (12 atoms, 270 k-points, 7 steps) on 16 vCPUs (AMD EPYC), summing to 96 s.", "r²SCAN single point, 5 runs (6 atoms, light settings): from 10 s (576 k-points) to 24 s (576 k-points, spin-polarised) on 4 vCPUs, summing to 91 s.", "r²SCAN single point, 15 runs (spin-polarised): from 7 s (6 atoms, 648 k-points, light settings) to 37 s (12 atoms, 576 k-points) on 16 vCPUs (AMD EPYC), summing to 4.2 min.", "r²SCAN single point with band energies, 2 runs (12 atoms, 576 k-points, bands at 338 k-points, spin-polarised): 58 s each on 16 vCPUs (AMD EPYC).", "Together these used 2.3 vCPU-hours."]}}